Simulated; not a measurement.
{"material": "Fd-3m MgCu₂(110) on P6/mmm NbAu₂(10-11)", "family": "joints between two conductors", "design": {"substrate": "NbAu2", "film": "MgCu2", "fit": 1}, "method": "One abrupt interface between two stoichiometric slabs in vacuum, at 0 K, with the film strained to the substrate. Each crystal was relaxed beforehand in r²SCAN+rVV10 in VASP. The learned potential PET-MAD ranked its faces and endings, and with D3 chose the arrangement, and but for a ferromagnet set the film's thinning and inner displacements and each slab's far face, which DFT holds as they are. r²SCAN+rVV10 in our DFT code (PAW, 480 eV, dipole correction) relaxed up to 6 Å on each side of the interface, and the same atoms of each slab alone, for up to three pairs of endings. The values are those of the pair with the highest work of separation less what its two cuts cost in the potential.", "check_against_measurements": {"summary": "The works were compared with published values for 30 pairs. The 6 pairs of solid elements, whose values rest on estimated surface energies, were 0.27 J/m² off (root mean square), but the 24 of a metal on a carbide, nitride or boride, mostly measured as liquid drops and then raised by 28% (the median by which the solid metals' calculated surface energies exceed their liquids' measured surface tensions), were 1.3 J/m² too high on average, and their differences hardly beat predicting none (1.15 against 1.26 J/m²). The work functions of 41 faces, nearly all of elements, were 0.31 eV off, and 0.11 eV too low on average. Works between other compounds, and the distance, are unchecked. About a fifth of the library was added after this comparison: most of its magnets, ordered alloys and semimetals, every crystal of over 24 atoms, and those with Pr, Nd or a noble gas.", "properties": {"work of separation": {"bar": "missed, with an error in a change of 1.18 J/m², against a bar of 0.45 and 1.44 for predicting no change", "least_change_taken_as_resolved": "1.45 J/m²"}, "contact potential": {"bar": "missed, with an error in a change of 0.41 eV, against a bar of 0.30 and 0.82 for predicting no change", "least_change_taken_as_resolved": "0.45 eV"}}}, "known_limit": "Where a line on other endings gives only their values, their warnings weren't printed. Such an ending may have a field, charge in its bands, next to no gap or rearranged atoms, as about half of those in a test of junctions did.", "warnings": ["Nothing tests whether the two crystals would react, or whether this interface could be grown. Other faces, endings or oxygen contents can give very different values."], "substrate": {"formula": "NbAu2", "space_group": "P6/mmm", "lattice_lengths_A": [4.65, 4.65, 2.733], "face": "(10-11)", "cells_in_the_ending": 1, "outer_planes_before_relaxing": "Au, Nb at 0.4 Å, Au at 0.8 Å, Au at 2.3 Å", "bare_work_function_eV": 4.79}, "film": {"formula": "MgCu2", "space_group": "Fd-3m", "lattice_lengths_A": [6.94, 6.94, 6.94], "face": "(110)", "cells_in_the_ending": 1, "outer_planes_before_relaxing": "Cu₂, Mg₂Cu₂ at 1.2 Å, Cu₂ at 2.5 Å", "bare_work_function_eV": 4.09}, "fit": "2 cells of MgCu₂(110) on 3 of NbAu₂(10-11), with [1-12] along [1-10-1], in 67.9 Å² and 114 atoms; the film is strained by +0.5% and −0.8% in the plane and +0.2% along its normal", "values": {"work_of_separation_J_per_m2": 2.97, "shortest_distance_across_A": 2.41, "contact_potential_eV": -0.7}, "standard_errors": {}, "definitions": {"work_of_separation_J_per_m2": "The energy to part the interface into two relaxed slabs, with the film still strained.", "shortest_distance_across_A": "The shortest distance between an atom of the substrate and one of the film.", "contact_potential_eV": "The film's work function less the substrate's, on the bare faces that join."}, "search": ["the learned potential PET-MAD, with D3's dispersion, relaxed 30 placings of 3 pairs of endings, and has a work of separation of 3.34 J/m² for this one", "NbAu₂ ends, before relaxing and in one cell of its face, in Au, Nb at 0.4 Å, Au at 0.8 Å, Au at 2.3 Å", "MgCu₂ ends, before relaxing and in one cell of its face, in Cu₂, Mg₂Cu₂ at 1.2 Å, Cu₂ at 2.5 Å"], "other_endings": ["in the same DFT with MgCu₂ ending in Cu, Mg₂Cu₂ at 1.2 Å, Cu₂ at 2.5 Å, which ranks 0.17 J/m² behind: contact potential −0.75 eV and work of separation 2.81 J/m²", "in the same DFT with MgCu₂ ending in Mg₂Cu₂, Cu₂ at 1.2 Å, Mg₂Cu₂ at 2.5 Å, which ranks 0.25 J/m² behind: contact potential −0.79 eV and work of separation 2.72 J/m²"], "bonding": "shortest distance across 2.41 Å (Cu–Au, the film's atom first); contacts within 1.17 times their covalent radii and 0.7 Å of both atoms' shortest: Cu–Au 23.6 per nm² at 2.41–3.08 Å, Cu–Nb 7.4 per nm² at 2.48–3.23 Å, Mg–Au 8.8 per nm² at 2.76–3.09 Å, Mg–Nb 2.9 per nm² at 3.29–3.33 Å", "structure": {"cell_A": [[6.976, 4.867, 0.0], [-6.976, 4.867, 0.0], [0.0, 0.0, 38.4]], "symbols": "Au Nb Au Au Nb Au Au Nb Au Au Nb Au Au Nb Au Au Nb Au Au Nb Au Au Nb Au Au Nb Au Au Nb Au Au Nb Au Au Nb Au Au Nb Au Au Nb Au Au Nb Au Au Nb Au Au Nb Au Au Nb Au Mg Mg Cu Cu Cu Cu Mg Mg Cu Cu Cu Cu Mg Mg Cu Cu Cu Cu Mg Mg Cu Cu Cu Cu Mg Mg Cu Cu Cu Cu Mg Mg Cu Cu Cu Cu Mg Mg Cu Cu Cu Cu Mg Mg Cu Cu Cu Cu Mg Mg Cu Cu Cu Cu Mg Mg Cu Cu Cu Cu", "substrate_atoms": 54, "positions_from_the_learned_potential_A": [[-4.65, 4.68, 7.07], [-0.0, 7.76, 7.62], [2.33, 6.01, 7.6], [2.32, 8.05, 9.38], [-0.0, 6.2, 9.67], [-0.0, 9.22, 10.04], [2.33, 6.49, 11.62], [-4.65, 4.61, 11.97], [0.0, 7.59, 12.35], [2.33, 4.95, 13.86], [2.33, 7.91, 14.25], [0.01, 6.02, 14.61], [-0.03, 8.14, 16.21], [2.35, 6.3, 16.56], [-4.63, 4.28, 16.88], [0.41, 6.55, 19.2], [-2.24, 4.88, 18.66], [-4.69, 3.88, 19.62], [4.65, 4.68, 7.07], [2.32, 2.9, 7.62], [-2.32, 6.01, 7.6], [-2.33, 8.05, 9.38], [-4.65, 6.2, 9.67], [2.32, 4.35, 10.04], [-2.33, 6.49, 11.62], [4.65, 4.61, 11.97], [2.33, 2.73, 12.35], [-2.33, 4.95, 13.86], [-2.32, 7.94, 14.22], [-4.64, 6.01, 14.64], [2.27, 3.41, 16.08], [-2.34, 6.36, 16.45], [4.63, 4.48, 16.89], [2.41, 1.74, 18.26], [-0.06, 0.06, 18.47], [-2.18, 7.76, 19.14], [0.0, 4.68, 7.07], [-2.33, 2.9, 7.62], [0.0, 1.14, 7.6], [-0.0, 3.18, 9.38], [4.65, 6.2, 9.67], [-2.33, 4.35, 10.04], [-0.0, 1.63, 11.62], [0.0, 4.61, 11.97], [-2.33, 2.73, 12.35], [-0.0, 0.08, 13.86], [0.0, 3.08, 14.19], [4.64, 6.05, 14.62], [-2.2, 3.4, 16.15], [0.0, 1.54, 16.38], [0.04, 4.7, 17.05], [-2.52, 1.86, 18.49], [2.38, 4.58, 18.75], [0.03, 2.73, 19.05], [-1.2, 1.63, 31.33], [3.83, 4.06, 31.33], [1.32, 2.85, 31.24], [1.32, 5.28, 31.25], [-0.52, 8.93, 30.32], [3.16, 6.5, 30.32], [2.18, 4.06, 28.93], [0.47, 6.5, 28.93], [4.81, 5.28, 28.99], [-2.17, 7.72, 28.99], [3.07, 6.5, 27.8], [-0.42, 8.93, 27.8], [-1.29, 1.63, 26.57], [3.94, 4.07, 26.57], [1.32, 2.85, 26.57], [1.32, 5.28, 26.57], [-0.44, 8.93, 25.4], [3.07, 6.5, 25.36], [2.2, 4.06, 24.11], [0.46, 6.48, 24.15], [4.81, 5.28, 24.15], [-2.19, 7.73, 24.15], [3.13, 6.48, 22.93], [-0.42, 8.95, 23.01], [-1.2, 1.63, 21.34], [3.85, 4.08, 21.57], [1.33, 2.86, 21.47], [1.39, 5.26, 21.7], [-0.47, 8.8, 20.68], [3.06, 6.46, 20.52], [-1.2, 6.5, 31.33], [-3.14, 4.06, 31.33], [1.32, 7.72, 31.24], [-5.66, 5.28, 31.25], [-0.52, 4.06, 30.32], [-3.82, 6.5, 30.32], [-4.8, 4.06, 28.93], [0.47, 1.63, 28.93], [-2.17, 5.28, 28.99], [-2.17, 2.85, 28.99], [-3.91, 6.5, 27.8], [-0.42, 4.07, 27.8], [-1.29, 6.5, 26.57], [-3.04, 4.07, 26.57], [1.32, 7.72, 26.57], [-5.65, 5.28, 26.57], [-0.42, 4.06, 25.36], [-3.92, 6.5, 25.37], [-4.79, 4.07, 24.17], [0.42, 1.64, 24.07], [-2.17, 5.29, 24.15], [-2.15, 2.85, 24.13], [-3.97, 6.53, 22.95], [-0.38, 4.05, 22.93], [-1.33, 6.57, 21.74], [-3.0, 4.04, 21.77], [1.33, 7.67, 21.85], [-5.69, 5.29, 21.71], [-0.58, 4.47, 20.62], [-3.75, 6.29, 20.61]], "relaxed_positions_A": [[-4.65, 4.68, 7.07], [-0.0, 7.76, 7.62], [2.33, 6.01, 7.6], [2.32, 8.05, 9.38], [-0.0, 6.2, 9.67], [-0.0, 9.22, 10.04], [2.33, 6.49, 11.62], [-4.65, 4.61, 11.97], [0.0, 7.59, 12.35], [2.33, 4.95, 13.86], [2.32, 7.96, 14.19], [0.0, 6.04, 14.63], [-0.03, 8.18, 16.21], [2.34, 6.34, 16.56], [-4.63, 4.33, 16.88], [0.34, 6.54, 19.17], [-2.26, 4.93, 18.66], [-4.7, 3.83, 19.59], [4.65, 4.68, 7.07], [2.32, 2.9, 7.62], [-2.32, 6.01, 7.6], [-2.33, 8.05, 9.38], [-4.65, 6.2, 9.67], [2.32, 4.35, 10.04], [-2.33, 6.49, 11.62], [4.65, 4.61, 11.97], [2.33, 2.73, 12.35], [-2.33, 4.95, 13.86], [-2.33, 7.98, 14.17], [-4.64, 6.02, 14.65], [2.28, 3.42, 16.09], [-2.32, 6.39, 16.46], [4.63, 4.5, 16.9], [2.39, 1.77, 18.28], [-0.05, 0.12, 18.48], [-2.23, 7.78, 19.17], [0.0, 4.68, 7.07], [-2.33, 2.9, 7.62], [0.0, 1.14, 7.6], [-0.0, 3.18, 9.38], [4.65, 6.2, 9.67], [-2.33, 4.35, 10.04], [-0.0, 1.63, 11.62], [0.0, 4.61, 11.97], [-2.33, 2.73, 12.35], [0.0, 0.08, 13.86], [0.0, 3.11, 14.17], [4.64, 6.06, 14.64], [-2.22, 3.41, 16.16], [0.0, 1.54, 16.39], [0.04, 4.67, 17.02], [-2.48, 1.87, 18.51], [2.4, 4.69, 18.69], [0.05, 2.78, 19.07], [-1.21, 1.62, 31.37], [3.82, 4.06, 31.38], [1.31, 2.84, 31.29], [1.31, 5.27, 31.29], [-0.53, 8.92, 30.37], [3.15, 6.49, 30.36], [2.16, 4.06, 28.98], [0.46, 6.49, 28.98], [4.8, 5.27, 29.03], [-2.18, 7.71, 29.03], [3.06, 6.49, 27.84], [-0.43, 8.92, 27.84], [-1.3, 1.62, 26.62], [3.92, 4.06, 26.62], [1.31, 2.84, 26.62], [1.31, 5.27, 26.62], [-0.45, 8.92, 25.42], [3.06, 6.49, 25.4], [2.18, 4.06, 24.14], [0.44, 6.49, 24.17], [4.8, 5.27, 24.19], [-2.21, 7.72, 24.18], [3.12, 6.48, 22.95], [-0.44, 8.94, 23.01], [-1.22, 1.61, 21.3], [3.86, 4.07, 21.58], [1.28, 2.84, 21.52], [1.39, 5.24, 21.71], [-0.44, 8.75, 20.66], [3.06, 6.46, 20.55], [-1.21, 6.49, 31.37], [-3.15, 4.06, 31.38], [1.31, 7.71, 31.29], [-5.67, 5.27, 31.29], [-0.53, 4.06, 30.37], [-3.83, 6.49, 30.36], [-4.81, 4.06, 28.98], [0.46, 1.62, 28.98], [-2.18, 5.27, 29.03], [-2.18, 2.84, 29.03], [-3.92, 6.49, 27.84], [-0.43, 4.06, 27.84], [-1.3, 6.49, 26.62], [-3.05, 4.06, 26.62], [1.31, 7.71, 26.62], [-5.66, 5.27, 26.62], [-0.42, 4.05, 25.39], [-3.94, 6.49, 25.4], [-4.82, 4.07, 24.19], [0.39, 1.64, 24.08], [-2.19, 5.28, 24.2], [-2.15, 2.83, 24.16], [-4.0, 6.52, 22.98], [-0.4, 4.09, 22.98], [-1.37, 6.57, 21.75], [-3.02, 4.03, 21.77], [1.33, 7.66, 21.86], [-5.7, 5.25, 21.72], [-0.6, 4.47, 20.66], [-3.82, 6.28, 20.62]], "largest_force_eV_per_A": 0.025}, "run_times": ["structure search with the learned potential PET-MAD and D3 (114 atoms): 230 s on 16 vCPUs (AMD EPYC).", "r²SCAN+rVV10 relaxation of a slab in our DFT code, 7 runs (54 to 114 atoms): 36 to 273 s each on 16 vCPUs (AMD EPYC).", "r²SCAN+rVV10 single point of a slab in our DFT code, 7 runs (54 to 114 atoms): 54 to 458 s each on 16 vCPUs (AMD EPYC, Intel Xeon)."]}